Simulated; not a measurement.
{"formula": "Ca2Cu6As5", "space_group": "I4/mmm", "property": "plasma frequency and Fermi velocity", "method": {"name": "r²SCAN", "program": "The DFT code and BoltzTraP2 26.3.1", "known_error": "In our tests on 28 metals, its plasma frequencies missed the measured ones by 13% in the median and were mostly too high, most of all in the magnets Fe and FeSn, at 1.7 and 2.6 times the measured."}, "notes": ["BoltzTraP2 interpolated the bands from 641 irreducible k-points. The sums over the Fermi surface are at 300 K, without spin–orbit coupling. The plasma frequency is Drude's, unscreened. All electrons are taken to have one mean free path λ, which isn't calculated. Correlations that make electrons heavier are left out."], "values": {"plasma_frequency_eV": 3.28, "rms_fermi_velocity_1e5_m_per_s": 5.73, "resistivity_times_mean_free_path_1e-16_ohm_m2": 27.7, "lowest_plasma_frequency_eV": 2.99, "highest_plasma_frequency_eV": 3.41, "resistivity_times_mean_free_path_along_best_axis_1e-16_ohm_m2": 26.2, "resistivity_times_mean_free_path_along_worst_axis_1e-16_ohm_m2": 31.3}, "structure": {"cell": {"a": 4.12, "c": 26.17}, "sites": [["Ca", "4e", 0, 0, 0.1478], ["Cu", "4d", 0, 0.5, 0.25], ["Cu", "8g", 0, 0.5, 0.0522], ["As", "2a", 0, 0, 0], ["As", "4e", 0, 0, 0.3007], ["As", "4e", 0, 0, 0.3975]], "relaxed_in": "r²SCAN", "starting_structure": "a calculated one, made by putting other elements into a structure from the Materials Project or the Crystallography Open Database and relaxing it with the learned potential PET-OMat"}, "ground_state": {"method": "r²SCAN", "program": "dft", "energy_above_hull_meV_per_atom": 23, "magnetic_order": "none"}, "notes_on_the_results": {"notes": ["The plasma frequency is 3.41 eV in the ab plane and 2.99 along c, with a root mean square of 3.28. On their own k-mesh, these sums have 0.21 states per eV and atom at the Fermi level.", "The resistivity times λ is 26.2 × 10⁻¹⁶ Ω m² in the ab plane and 31.3 along c, with a harmonic mean of 27.7."]}, "run_times": {"this_property": ["r²SCAN single point with band energies (13 atoms, 200 k-points, bands at 45 k-points): 15 s on 4 vCPUs (AMD EPYC).", "r²SCAN single point with band energies, 6 runs (13 atoms, 200 k-points): from 7 s (bands at 106 k-points) to 34 s (bands at 641 k-points) on 16 vCPUs (AMD EPYC), summing to 2.4 min.", "BoltzTraP2, band interpolation and Boltzmann transport, 4 runs (13 atoms, 7 bands): from 5 s (45 irreducible k-points) to 10 s (641 irreducible k-points) on 4 vCPUs (AMD EPYC), summing to 29 s.", "Together these used 41 vCPU-minutes."]}}